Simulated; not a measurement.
{"formula": "Y4Ru2In5", "space_group": "P2/m", "property": "optical response and colour of a metal", "method": {"name": "r²SCAN", "program": "dft", "known_error": "In our tests on 21 metals, its reflectance near 633 nm missed the measured one by 4 percentage points in the median, but by 19 to 28 in copper, TiN and AuAl₂, and in an earlier test by 38 in VN."}, "notes": ["The spectrum is that of independent particles, without local fields or spin–orbit coupling. The free electrons' damping isn't calculated, but taken as 0.1 eV. The transitions between bands are smeared by 0.1 eV, and their lifetimes, which would smooth peaks and dips, are left out.", "A reflectance is a flat surface's at normal incidence, and the colour is that of its mirror reflection in daylight. They and ε are means over polarisations. The film is free-standing and has that mean ε, and the sunlight is AM1.5G. The sphere is far smaller than the wavelength, and a value for a range is a mean over photon energy. The dip is the lowest clear local minimum from 390 to 750 nm, and its place is only rough.", "The lowest plasmon is taken as the first energy at which ε₁ rises through zero with an ε₂ under 2, or under 5 if that zero is sharp. The strongest peak of energy loss can lie far higher. Over 8 eV ε₁ often grazes zero, so the plasmon can be many eV wide, and another zero could have counted. Its energy hasn't been tested against measurement."], "structure": {"cell": {"a": 7.685, "b": 3.6, "c": 9.623, "beta": 93.96}, "sites": [["Y", "2m", 0.2821, 0, 0.5539], ["Y", "2m", 0.3289, 0, 0.1497], ["Ru", "2n", 0.4282, 0.5, 0.3575], ["In", "1b", 0, 0.5, 0], ["In", "2n", 0.0533, 0.5, 0.3236], ["In", "2n", 0.3209, 0.5, 0.8437]], "relaxed_in": "r²SCAN", "starting_structure": "a calculated one from the Alexandria database"}, "values": {"unscreened_plasma_energy_of_free_electrons_eV": 3.83, "least_unscreened_plasma_energy_over_polarisations_eV": 2.92, "polarisation_of_plasmon_and_onset": "in the direction in which the crystal conducts best", "lowest_plasmon_eV": 12.88, "interband_onset_eV": null, "reflectance_percent": {"450 nm": 46, "550 nm": 55, "633 nm": 61, "650 nm": 62}, "permittivity_at_633_nm": {"ε1": -7.2, "ε2": 15}, "dip_in_reflectance": {"wavelength_nm": 410, "reflectance_percent": 45}, "interband_ε2": {"0.5 eV": 108, "0.75 eV": 63, "1 eV": 38, "1.25 eV": 26, "1.5 eV": 22, "2 eV": 15, "3 eV": 11, "5 eV": 6.8}, "plasmonic_quality_−ε1/ε2_at_633_nm": 0.47, "colour_CIELAB": {"L*": 79, "a*": 2, "b*": 9, "C*": 9}, "sunlight_absorbed_by_an_opaque_piece_percent": 35, "daylight_through_a_10_nm_film_percent": 32, "width_of_hyperbolic_range_eV": 0.0, "absorption_of_a_small_sphere_in_water_um2_per_um3": {"400 to 700 nm": 21, "700 to 1350 nm": 4.6}, "mean_interband_ε2_from_800_to_2500_nm": 46}, "ground_state": {"method": "r²SCAN", "program": "dft", "energy_above_hull_meV_per_atom": 65, "magnetic_order": "none"}, "notes_on_the_results": {"notes": ["The free electrons' plasma energy is 3.83 eV (5.0 along b, 3.2 along c and 2.9 along a). The plasmon is given for light polarised in the direction in which the crystal conducts best. That polarisation's ε₁ first rises through zero at 3.55 eV, but with an ε₂ of 9.5 that is too damped to count as a plasmon. The lowest zero that is sharp, or has little loss, is the plasmon at 12.88 eV.", "For light polarised in the direction in which the crystal conducts best, the ε₂ of the transitions between bands is already over 1 at 0.3 eV, the lowest energy that is looked at, so no onset is given. A clear window, in which it stays under 1 just above the plasmon, is looked for only where the plasmon lies under 5 eV.", "At 633 nm, depending on the polarisation, the reflectance runs from 58 to 64%, a contrast of 6 points.", "The absorption of a small sphere of it in water has no strong, clear peak between 0.5 and 5 eV, but rises to 78 μm² per μm³ by 5 eV. The sphere's plasmon needs ε₁ near −3.5 and a small ε₂.", "From 2.80 eV to 3.56 eV, ε₁ is negative for one polarisation and positive for another. But to count as hyperbolic it has to be larger in size than ε₂ in both, and no such range is 0.05 eV wide. Within that stretch it comes nearest at 3.04 eV, where ε is −1.3 + 8.7i along b and 1.5 + 12i nearly perpendicular to the bc plane."]}, "run_times": {"this_property": ["r²SCAN single point with independent-particle optics (11 atoms, 240 k-points, 120-point k-mesh for the optics, 177 bands, k·p interpolation between the k-points): 45 s on 16 vCPUs (AMD EPYC)."]}}